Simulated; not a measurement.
{"formula": "Bi3AmS6", "space_group": "P2_1/m", "property": "electric field gradients and quadrupole couplings", "method": {"name": "r²SCAN+rVV10", "program": "dft", "known_error": "In our tests on 74 crystals, none a known magnet or with a U, 83 quadrupole couplings lay typically 10% from the measured ones, but small ones can be far off, and in four salts with nearly degenerate d orbitals Fe's Mössbauer splittings were mostly 1.6 to 3 times too large."}, "notes": ["The gradients are for atoms at rest. Vzz is the tensor's principal value of largest size. A coupling is the size of eQVzz/h, for the isotope's tabulated quadrupole moment Q (Stone, IAEA, INDC(NDS)-0833, 2021, and for Bi arXiv:2503.19488). A site's number counts its element's sites in the structure's order. The gradients are calculated with harder PAW data than usual, which can change the gradients at elements other than Bi by about a tenth.", "Spin–orbit coupling is left out, which can move the gradients at and beside Bi and Am. In our tests it moved some heavy elements' by next to nothing, and Bi's in Bi₂Se₃ by over half.", "The gradients are those of the magnetic state, whose order, uneven filling of the orbitals or slight distortion can give a site a gradient or an asymmetry that the structure's symmetry forbids. Where it makes a site's atoms differ, the largest is given. An NQR line leaves out the hyperfine field of that order, which would split it.", "The remaining notes are on the crystal's structure and ground state.", "Nearly all the compounds of Am from which the hull is built are copies of like elements' compounds, so a missing competing phase is likelier than usual.", "A partly filled 5f shell has several states in r²SCAN, and a calculation can end in one that is up to 0.1 eV per atom above the lowest, with another gap and another ranking of the magnetic orders. In our tests against measurement, r²SCAN bound trivalent americium too weakly, by about 0.8 eV for each Am atom, and tetravalent by 0.4. So it can make americium divalent where it really isn't.", "The ground state's moments on americium are the spins alone, without the orbital moments that spin–orbit coupling brings. In trivalent americium, the usual kind, the orbital moment cancels the spin, so americium may really have no moment.", "r²SCAN puts the filled 5f levels of americium too high and the empty ones too low, which can close a gap, and then makes its magnetic order unreliable.", "r²SCAN+rVV10 can give a metal moments that are too large, or that the real one lacks, and can choose the wrong order."], "caution": "Some of these results are doubtful; see the notes after them.", "structure": {"cell": {"a": 11.427, "b": 3.981, "c": 11.587, "beta": 106.1}, "sites": [["Bi", "2e", 0.0706, 0.25, 0.1652], ["Bi", "2e", 0.3464, 0.25, 0.9102], ["Bi", "2e", 0.8104, 0.25, 0.5172], ["Am", "2e", 0.4623, 0.25, 0.3133], ["S", "2e", 0.0282, 0.25, 0.3819], ["S", "2e", 0.091, 0.25, 0.9133], ["S", "2e", 0.3914, 0.25, 0.5356], ["S", "2e", 0.5727, 0.25, 0.8871], ["S", "2e", 0.6929, 0.25, 0.2476], ["S", "2e", 0.7399, 0.25, 0.7159]], "relaxed_in": "r²SCAN+rVV10", "starting_structure": "a guess, made by putting other elements into another crystal's structure, with its cell estimated from like compounds, by learned potentials and a fit to DFT's volumes"}, "values": {"sites": {"Bi1": {"Vzz_1e21_V_per_m2": -7.51, "asymmetry": 0.7, "Vzz_axis": "at 25° to its shortest bond (to S)", "isotope": "209Bi", "quadrupole_coupling_size_MHz": 76.6, "highest_NQR_line_MHz": 12.3}, "Bi2": {"Vzz_1e21_V_per_m2": 10.1, "asymmetry": 0.92, "Vzz_axis": "at 60° to its shortest bond (to S)", "isotope": "209Bi", "quadrupole_coupling_size_MHz": 103, "highest_NQR_line_MHz": 15.9}, "Bi3": {"Vzz_1e21_V_per_m2": -21.8, "asymmetry": 0.47, "Vzz_axis": "along c", "isotope": "209Bi", "quadrupole_coupling_size_MHz": 223, "highest_NQR_line_MHz": 36.5}, "Am": {"Vzz_1e21_V_per_m2": null}, "S1": {"Vzz_1e21_V_per_m2": -2.07, "asymmetry": 0.75, "isotope": "33S", "quadrupole_coupling_size_MHz": 3.48, "highest_NQR_line_MHz": 1.9}, "S2": {"Vzz_1e21_V_per_m2": -6.34, "asymmetry": 0.13, "isotope": "33S", "quadrupole_coupling_size_MHz": 10.6, "highest_NQR_line_MHz": 5.33}, "S3": {"Vzz_1e21_V_per_m2": 2.51, "asymmetry": 0.76, "isotope": "33S", "quadrupole_coupling_size_MHz": 4.2, "highest_NQR_line_MHz": 2.29}, "S4": {"Vzz_1e21_V_per_m2": 4.03, "asymmetry": 0.83, "isotope": "33S", "quadrupole_coupling_size_MHz": 6.76, "highest_NQR_line_MHz": 3.75}, "S5": {"Vzz_1e21_V_per_m2": -10.0, "asymmetry": 0.12, "isotope": "33S", "quadrupole_coupling_size_MHz": 16.9, "highest_NQR_line_MHz": 8.45}, "S6": {"Vzz_1e21_V_per_m2": 4.57, "asymmetry": 0.6, "isotope": "33S", "quadrupole_coupling_size_MHz": 7.67, "highest_NQR_line_MHz": 4.06}}}, "ground_state": {"method": "r²SCAN+rVV10", "program": "dft", "energy_above_hull_meV_per_atom": 34, "magnetic_order": "ferromagnetic", "kind_of_order_is_decided_in_this_method": false}, "notes_on_the_results": {"notes": ["In 10²¹ V/m², Vzz comes out as +16.6 (asymmetry 0.00) at Am. That isn't given as a value, since the f shell may be partly filled, and this calculation can't be relied on for which of its orbitals are filled.", "By Löwdin's projections, Bi1's p orbital along the axis of Vzz holds 0.73 electrons, and the two across it 0.71 each on average; Bi2's p orbital along the axis of Vzz holds 0.71 electrons, and the two across it 0.73 each on average; Bi3's p orbital along the axis of Vzz holds 0.76 electrons, and the two across it 0.70 each on average. These counts move charge from anions to cations, so they compare only between sites with like neighbours, and to about 0.03 electron. In our tests an imbalance of under 0.2 electron followed the gradient poorly.", "At S1, S2, S3, S4, S5 and S6, a coarser mesh of k-points may change the gradient by up to a quarter, or by 0.04 × 10²¹ V/m² where it is small.", "Where the asymmetry is near 1, Vzz's sign and axis say little.", "The remaining notes are on the crystal's structure and ground state.", "The magnetic order is undecided, since the lowest states are too close to rank with confidence."]}, "run_times": {"this_property": ["r²SCAN+rVV10 single point with electric field gradients, 2 runs (20 atoms, spin-polarised, 800 eV cutoff): 12 min (192 k-points) and 38 min (390 k-points) on 16 vCPUs (Intel Xeon).", "r²SCAN+rVV10 single point (20 atoms, 200 k-points, spin-polarised): 6.7 min on 16 vCPUs (Intel Xeon).", "Together these used 15 vCPU-hours."]}}